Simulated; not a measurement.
{"formula": "RbPSe6", "space_group": "Pca2_1", "property": "relaxed structure and ground state", "method": {"name": "revPBE+D3", "program": "dft", "in_general": "The crystal is relaxed with density functional theory in a plane-wave PAW code, using revPBE+D3, with spin. That is revPBE, a GGA functional, with the D3(BJ) correction for dispersion forces. DFT starts from a learned potential's guess (PET-MAD or PET-OMat) where that lies near the starting structure, and from the starting structure too where the guess goes far. A few collinear magnetic orders are tried wherever a moment survives, and the relaxation keeps the starting symmetry unless such an order lowers it. All this is at 0 K, for perfectly ordered crystals, without zero-point energy, spin–orbit coupling or a Hubbard U."}, "structure": {"cell": {"a": 11.707, "b": 6.706, "c": 11.082}, "sites": [["Rb", "4a", 0.1322, 0.1878, 0], ["P", "4a", 0.1716, 0.7682, 0.3051], ["Se", "4a", 0.0898, 0.6681, 0.1247], ["Se", "4a", 0.1011, 0.2652, 0.6873], ["Se", "4a", 0.1281, 0.0829, 0.3352], ["Se", "4a", 0.1273, 0.9329, 0.6024], ["Se", "4a", 0.1357, 0.556, 0.4503], ["Se", "4a", 0.1365, 0.7365, 0.784]], "relaxed_in": "revPBE+D3", "starting_structure": "a measured one from the Crystallography Open Database", "before_relaxation": {"space_group": "Pca2_1", "cell": {"a": 11.776, "b": 6.858, "c": 11.46}, "sites": [["Rb", "4a", 0.1322, 0.19, 0], ["P", "4a", 0.166, 0.7753, 0.3067], ["Se", "4a", 0.0851, 0.679, 0.1334], ["Se", "4a", 0.103, 0.256, 0.6888], ["Se", "4a", 0.126, 0.0779, 0.3351], ["Se", "4a", 0.1291, 0.9362, 0.6114], ["Se", "4a", 0.1344, 0.5654, 0.4426], ["Se", "4a", 0.1461, 0.7378, 0.7781]]}}, "values": {"volume_Å3_per_atom": 27.19, "density_g_per_cm3": 4.51, "formation_energy_eV_per_atom": -0.316, "band_gap_eV": 1.67, "least_direct_gap_eV": 1.75, "magnetic_order": "none"}, "measured": ["Measured at an unlisted temperature: a = 11.776 Å, b = 6.858 Å and c = 11.460 Å (Chung et al., Inorganic Chemistry, 2004; COD 4310931). The relaxed volume is 6.0% smaller. In the measured cell, the relaxed fractional coordinates put every atom within 0.14 Å of its measured place. One Se atom's nearest Se in the measured crystal lies at 2.35 Å, and in the relaxed one those two lie 2.41 Å apart. Either the calculation or the measurement may be at fault, since published coordinates are often much less sure than the cell."], "notes_on_the_results": {"notes": ["Relaxed RbPSe₆: space group Pca2_1, 32 atoms in the primitive cell, 27.19 Å³ per atom, 4.51 g/cm³", "Neighbours: Rb has 12 Se at 3.34 to 3.99 Å [2 more Se at 4.39 to 4.48 Å]. P has 4 Se at 2.19 to 2.32 Å. Se1 has 1 P at 2.32 Å, 1 Se at 2.38 Å (P–Se–Se 95°) and 2 Rb at 3.54 and 3.78 Å. Se2 and Se4 have 2 Se at 2.38 to 2.44 Å (100 to 101° apart) and 2 Rb at 3.34 to 3.79 Å. Se3 has 1 P at 2.20 Å and 3 Rb (1 at 3.42, 1 at 3.78 and 1 at 3.99 Å). Se5 has 1 P at 2.19 Å and 2 Rb at 3.62 and 3.71 Å. Se6 has 1 P at 2.27 Å, 1 Se at 2.41 Å (P–Se–Se 95°) and 1 Rb at 3.86 Å. The shortest Rb–P distance is 4.17 Å.", "Formation energy: −0.316 eV per atom, from bcc Rb (space group Im-3m), black P (space group Cmce; measured enthalpies usually start from red P or else from white P, which lies higher) and trigonal Se (space group P3_121).", "Magnetism: no moments survive from a start with parallel spins.", "Band gap (revPBE+D3): 1.67 eV, indirect, from a point near k = (0.5, 0.07, 0.44) to a point near k = (0.14, 0.25, 0). The least direct gap is 1.75 eV, at a point near k = (0.33, 0.13, 0.11). Here k is in the reciprocal axes of the conventional cell."]}, "run_times": {"this_calculation": ["The learned potential PET-MAD, first guess at the structure, which DFT may not use (32 atoms): 13 s on 4 vCPUs (AMD EPYC).", "revPBE+D3 single point (32 atoms, 12 k-points, spin-polarised): 57 s on 4 vCPUs (AMD EPYC).", "revPBE+D3 single point (32 atoms, 54 k-points): 25 s on 16 vCPUs (AMD EPYC).", "revPBE+D3 relaxation (32 atoms, 12 k-points, 10 steps): 87 s on 16 vCPUs (Intel Xeon).", "revPBE+D3 single point with band energies, 3 runs (32 atoms, 12 k-points): from 33 s (bands at 31 k-points) to 40 s (bands at 47 k-points) on 16 vCPUs (AMD EPYC), summing to 1.9 min.", "revPBE+D3 single point with band energies (32 atoms, 12 k-points, bands at 9 k-points): 31 s on 4 vCPUs (AMD EPYC).", "s-dftd3, D3 dispersion energies at several volumes (32 atoms): 1 s on 4 vCPUs (AMD EPYC).", "Together these used 66 vCPU-minutes."]}}